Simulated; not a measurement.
{"material": "P-42₁c Pd₄Se(100) on Fm-3m YH₂(110)", "family": "joints between two conductors", "design": {"substrate": "YH2", "film": "Pd4Se", "fit": 1}, "method": "One abrupt interface between two stoichiometric slabs in vacuum, at 0 K, with the film strained to the substrate. Indices are on the axes of each space group's standard setting. Each crystal was relaxed beforehand in r²SCAN+rVV10 in VASP. The learned potential PET-MAD ranked its faces and endings, and with D3 chose the arrangement, and but for magnetic metals and some other magnets set the film's thinning and inner displacements and each slab's far face, which DFT holds as they are. r²SCAN+rVV10 in our DFT code (PAW, 480 eV, dipole correction) relaxed up to 6 Å on each side of the interface, and the same atoms of each slab alone, for up to three pairs of endings. The values are those of the pair with the highest work of separation less the cost of its two cuts, which is the potential's less what the bare slabs gain in DFT.", "check_against_measurements": {"summary": "The works were compared with published values for 30 pairs. The 6 pairs of solid elements, whose values rest on estimated surface energies, were 0.27 J/m² off (root mean square), but the 24 of a metal on a carbide, nitride or boride, mostly measured as liquid drops and then raised by 28% (the median by which the solid metals' calculated surface energies exceed their liquids' measured surface tensions), were 1.3 J/m² too high on average, and their differences hardly beat predicting none (1.15 against 1.26 J/m²). The work functions of 41 faces, nearly all of elements, were 0.31 eV off, and 0.11 eV too low on average. Works between other compounds, and the distance, are unchecked. About a fifth of the library was added after this comparison: most of its magnets, ordered alloys and semimetals, every crystal of over 24 atoms, and those with Pr, Nd or a noble gas.", "properties": {"work of separation": {"bar": "missed, with an error in a change of 1.18 J/m², against a bar of 0.45 and 1.44 for predicting no change", "least_change_taken_as_resolved": "1.45 J/m²"}, "contact potential": {"bar": "missed, with an error in a change of 0.41 eV, against a bar of 0.30 and 0.82 for predicting no change", "least_change_taken_as_resolved": "0.45 eV"}}}, "warnings": ["Nothing tests how far the two crystals would react in time, or whether this interface could be grown. Other faces, endings or oxygen contents can give very different values."], "caution": "Some of these results are doubtful; see the notes after them.", "substrate": {"formula": "YH2", "space_group": "Fm-3m", "lattice_lengths_A": [5.192, 5.192, 5.192], "face": "(110)", "cells_in_the_ending": 1, "outer_planes_before_relaxing": "YH₂, YH₂ at 1.8 Å", "on_the_relaxed_bare_face": "each element's outermost atom lies at a depth of 0.0 Å for H and 0.3 Å for Y", "bare_work_function_eV": 1.75}, "film": {"formula": "Pd4Se", "space_group": "P-42_1c", "lattice_lengths_A": [5.255, 5.255, 5.677], "face": "(100)", "cells_in_the_ending": 1, "outer_planes_before_relaxing": "Pd, Pd₂ at 0.6 Å, Pd at 1.3 Å, Se at 2.0 Å", "on_the_relaxed_bare_face": "each element's outermost atom lies at a depth of 0.0 Å for Pd and 1.7 Å for Se", "note": "The lattice lengths are the unstrained crystal's, and the bare levels the strained film's.", "bare_work_function_eV": 4.88}, "fit": "2 cells of Pd₄Se(100) on 3 of YH₂(110), with [010] along [001], in 57.2 Å² and 113 atoms; the film is strained by −1.2% and −3.0% in the plane and +2.8% along its normal", "values": {"work_of_separation_J_per_m2": 3.23, "shortest_distance_across_A": 1.66, "contact_potential_eV": 3.12}, "standard_errors": {}, "definitions": {"work_of_separation_J_per_m2": "The energy to part the interface into two relaxed slabs, with the film still strained.", "shortest_distance_across_A": "The shortest distance between an atom of the substrate and one of the film.", "contact_potential_eV": "The film's work function less the substrate's, on the bare faces that join."}, "search": ["the learned potential PET-MAD, with D3's dispersion, relaxed 32 placings of 2 pairs of endings, and has a work of separation of 3.48 J/m² for this one", "YH₂ ends, before relaxing and in one cell of its face, in YH₂, YH₂ at 1.8 Å", "Pd₄Se ends, before relaxing and in one cell of its face, in Pd, Pd₂ at 0.6 Å, Pd at 1.3 Å, Se at 2.0 Å"], "other_endings": [], "bonding": "shortest distance across 1.66 Å (Pd–H, the film's atom first); contacts within 1.17 times their covalent radii and 0.7 Å of both atoms' shortest: Pd–H 7.0 per nm² at 1.66–1.87 Å, Pd–Y 14.0 per nm² at 2.68–3.32 Å, Se–Y 1.7 per nm² at 3.27 Å", "structure": {"cell_A": [[0.0, 5.192, 0.0], [-11.013, 0.0, 0.0], [0.0, 0.0, 38.4]], "symbols": "Y H H Y H H Y H H Y H H Y H H Y H H Y H H Y H H Y H H Y H H Y H H Y H H Y H H Y H H Y H H Y H H Y H H Y H H Y H H Y H H Y H H Se Pd Pd Pd Pd Se Pd Pd Pd Pd Se Pd Pd Pd Pd Se Pd Pd Pd Pd Se Pd Pd Pd Pd Se Pd Pd Pd Pd Se Pd Pd Pd Pd Se Pd Pd Pd Pd Se Pd Pd Pd Pd Se Pd Pd Pd Pd", "substrate_atoms": 63, "positions_from_the_learned_potential_A": [[-7.33, 5.19, 6.86], [-5.5, 1.23, 6.55], [-5.5, 3.96, 6.55], [-5.5, 2.6, 8.46], [-7.34, 3.88, 8.52], [-7.34, 1.32, 8.52], [-7.34, 5.19, 10.36], [-5.51, 1.32, 10.35], [-5.51, 3.88, 10.35], [-5.51, 2.6, 12.18], [-7.34, 3.89, 12.18], [-7.34, 1.3, 12.18], [-7.35, 5.19, 14.01], [-5.51, 1.31, 14.05], [-5.51, 3.91, 14.04], [-5.51, 2.65, 15.88], [-7.41, 3.83, 15.8], [-7.27, 1.29, 15.82], [-7.38, 5.09, 17.71], [-5.6, 1.39, 17.68], [-5.5, 4.7, 16.59], [-3.66, 5.19, 6.86], [-1.83, 1.23, 6.55], [-1.82, 3.96, 6.55], [-1.83, 2.6, 8.46], [-3.67, 3.88, 8.52], [-3.67, 1.32, 8.52], [-3.67, 5.19, 10.36], [-1.84, 1.32, 10.35], [-1.84, 3.88, 10.35], [-1.84, 2.6, 12.18], [-3.67, 3.89, 12.18], [-3.67, 1.3, 12.18], [-3.67, 0.01, 14.01], [-1.85, 1.28, 14.01], [-1.83, 3.93, 14.0], [-1.83, 2.62, 15.82], [-3.62, 3.89, 15.85], [-3.69, 1.3, 15.89], [-3.7, 5.19, 17.81], [-1.82, 1.26, 17.58], [-1.76, 3.98, 17.57], [-11.0, 5.19, 6.86], [-9.17, 1.23, 6.55], [-9.17, 3.96, 6.55], [-9.17, 2.6, 8.46], [-11.01, 3.88, 8.52], [-11.01, 1.32, 8.52], [-11.01, 5.19, 10.36], [-9.18, 1.32, 10.35], [-9.18, 3.88, 10.35], [-9.18, 2.6, 12.18], [-11.01, 3.89, 12.18], [-11.01, 1.3, 12.18], [-11.01, 5.18, 14.02], [-9.18, 1.28, 14.01], [-9.18, 3.88, 14.04], [-9.2, 2.5, 15.87], [-11.0, 3.92, 15.85], [-0.06, 1.31, 15.8], [-10.92, 0.07, 17.87], [-9.19, 0.37, 16.4], [-9.22, 3.85, 17.6], [-2.24, 3.73, 31.85], [-0.38, 5.04, 30.97], [-3.11, 0.43, 30.59], [-4.08, 3.06, 30.37], [-1.36, 2.49, 29.93], [-4.96, 1.17, 29.13], [-1.38, 4.87, 28.4], [-4.15, 4.4, 27.86], [-3.07, 1.79, 27.66], [-0.34, 2.31, 27.13], [-2.24, 3.73, 26.42], [-0.34, 5.14, 25.73], [-3.09, 0.48, 25.19], [-4.14, 3.07, 24.96], [-1.35, 2.53, 24.49], [-5.07, 1.03, 23.75], [-1.29, 4.85, 23.03], [-4.07, 4.31, 22.5], [-3.07, 1.7, 22.54], [-0.1, 1.56, 21.02], [-2.03, 3.36, 21.21], [-10.91, 4.17, 20.41], [-2.56, 0.35, 20.23], [-3.89, 2.73, 19.7], [-1.3, 2.55, 18.65], [-7.74, 3.73, 31.85], [-5.89, 5.04, 30.97], [-8.62, 0.43, 30.59], [-9.59, 3.06, 30.37], [-6.87, 2.49, 29.93], [-10.47, 1.17, 29.13], [-6.88, 4.87, 28.4], [-9.65, 4.4, 27.86], [-8.57, 1.79, 27.66], [-5.84, 2.31, 27.13], [-7.75, 3.73, 26.42], [-5.85, 5.14, 25.73], [-8.6, 0.48, 25.19], [-9.64, 3.07, 24.96], [-6.87, 2.58, 24.42], [-10.48, 1.25, 23.59], [-6.86, 4.84, 22.81], [-9.51, 4.5, 22.65], [-8.54, 2.07, 22.27], [-5.76, 2.19, 21.7], [-7.42, 3.64, 20.63], [-5.39, 5.1, 20.12], [-8.71, 0.44, 20.12], [-9.35, 2.59, 18.75], [-6.39, 2.36, 18.8]], "relaxed_positions_A": [[-7.33, 5.19, 6.86], [-5.5, 1.23, 6.55], [-5.5, 3.96, 6.55], [-5.5, 2.6, 8.46], [-7.34, 3.88, 8.52], [-7.34, 1.32, 8.52], [-7.34, 5.19, 10.36], [-5.51, 1.32, 10.35], [-5.51, 3.88, 10.35], [-5.51, 2.6, 12.18], [-7.34, 3.89, 12.18], [-7.34, 1.3, 12.18], [-7.35, 5.19, 13.97], [-5.51, 1.31, 14.05], [-5.52, 3.91, 14.05], [-5.52, 2.65, 15.87], [-7.42, 3.84, 15.81], [-7.26, 1.27, 15.83], [-7.4, 5.08, 17.72], [-5.57, 1.43, 17.75], [-5.51, 4.7, 16.65], [-3.66, 5.19, 6.86], [-1.83, 1.23, 6.55], [-1.82, 3.96, 6.55], [-1.83, 2.6, 8.46], [-3.67, 3.88, 8.52], [-3.67, 1.32, 8.52], [-3.67, 5.19, 10.36], [-1.84, 1.32, 10.35], [-1.84, 3.88, 10.35], [-1.84, 2.6, 12.18], [-3.67, 3.89, 12.18], [-3.67, 1.3, 12.18], [-3.66, 0.01, 14.01], [-1.84, 1.28, 14.02], [-1.83, 3.92, 14.01], [-1.84, 2.62, 15.8], [-3.63, 3.89, 15.9], [-3.71, 1.28, 15.93], [-3.7, 5.17, 17.86], [-1.84, 1.25, 17.57], [-1.76, 3.98, 17.56], [-11.0, 5.19, 6.86], [-9.17, 1.23, 6.55], [-9.17, 3.96, 6.55], [-9.17, 2.6, 8.46], [-11.01, 3.88, 8.52], [-11.01, 1.32, 8.52], [-11.01, 5.19, 10.36], [-9.18, 1.32, 10.35], [-9.18, 3.88, 10.35], [-9.18, 2.6, 12.18], [-11.01, 3.89, 12.18], [-11.01, 1.3, 12.18], [-11.02, 5.19, 14.01], [-9.18, 1.28, 14.0], [-9.18, 3.87, 14.04], [-9.19, 2.49, 15.87], [-11.0, 3.91, 15.85], [-0.07, 1.31, 15.8], [-10.93, 0.07, 17.83], [-9.18, 0.36, 16.4], [-9.23, 3.85, 17.59], [-2.2, 3.74, 31.84], [-0.34, 5.05, 30.96], [-3.07, 0.44, 30.57], [-4.04, 3.07, 30.36], [-1.32, 2.5, 29.92], [-4.92, 1.18, 29.12], [-1.34, 4.88, 28.38], [-4.11, 4.41, 27.85], [-3.03, 1.8, 27.65], [-0.3, 2.32, 27.12], [-2.2, 3.74, 26.41], [-0.3, 5.15, 25.72], [-3.05, 0.49, 25.17], [-4.1, 3.08, 24.94], [-1.32, 2.53, 24.47], [-5.03, 1.05, 23.74], [-1.27, 4.84, 22.99], [-4.02, 4.31, 22.48], [-3.04, 1.72, 22.5], [-0.03, 1.65, 21.02], [-2.0, 3.35, 21.13], [-10.92, 4.26, 20.4], [-2.53, 0.38, 20.24], [-3.93, 2.75, 19.68], [-1.35, 2.53, 18.65], [-7.7, 3.74, 31.84], [-5.85, 5.05, 30.96], [-8.58, 0.44, 30.57], [-9.55, 3.07, 30.36], [-6.83, 2.5, 29.92], [-10.43, 1.18, 29.12], [-6.84, 4.88, 28.38], [-9.61, 4.41, 27.85], [-8.53, 1.8, 27.65], [-5.8, 2.32, 27.12], [-7.71, 3.74, 26.41], [-5.81, 5.15, 25.72], [-8.56, 0.49, 25.17], [-9.6, 3.08, 24.94], [-6.82, 2.57, 24.44], [-10.46, 1.22, 23.6], [-6.81, 4.83, 22.84], [-9.47, 4.45, 22.63], [-8.47, 2.0, 22.32], [-5.76, 2.25, 21.71], [-7.49, 3.63, 20.64], [-5.44, 5.11, 20.2], [-8.68, 0.48, 20.11], [-9.38, 2.61, 18.74], [-6.43, 2.36, 18.82]], "largest_force_eV_per_A": 0.019}, "notes_on_the_results": {"warnings": ["The joined cell has rearranged, moving an atom of H in YH₂ by 1.6 Å, and another search could end elsewhere."]}, "run_times": ["structure search with the learned potential PET-MAD and D3 (113 atoms): 201 s on 16 vCPUs (AMD EPYC).", "r²SCAN+rVV10 relaxation of a slab in our DFT code, 3 runs (50 to 113 atoms): 43 to 366 s each on 16 vCPUs (Intel Xeon).", "r²SCAN+rVV10 single point of a slab in our DFT code, 3 runs (50 to 113 atoms): 27 to 182 s each on 16 vCPUs (AMD EPYC, Intel Xeon)."]}